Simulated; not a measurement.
{"formula": "Hf2In2C", "space_group": "R-3m", "property": "optical response and colour of a metal", "method": {"name": "r²SCAN", "program": "dft", "known_error": "In our tests on 21 metals, its reflectance near 633 nm missed the measured one by 4 percentage points in the median, but by 19 to 28 in copper, TiN and AuAl₂, and in an earlier test by 38 in VN."}, "notes": ["The spectrum is that of independent particles, without local fields or spin–orbit coupling. The free electrons' damping isn't calculated, but taken as 0.1 eV. The transitions between bands are smeared by 0.1 eV, and their lifetimes, which would smooth peaks and dips, are left out.", "A reflectance is a flat surface's at normal incidence, and the colour is that of its mirror reflection in daylight. They and ε are means over polarisations. The film is free-standing and has that mean ε, and the sunlight is AM1.5G. The sphere is far smaller than the wavelength, and a value for a range is a mean over photon energy.", "The lowest plasmon is taken as the first energy at which ε₁ rises through zero with an ε₂ under 2, or under 5 if that zero is sharp. The strongest peak of energy loss can lie far higher. Over 8 eV ε₁ often grazes zero, so the plasmon can be many eV wide, and another zero could have counted. Its energy hasn't been tested against measurement."], "values": {"unscreened_plasma_energy_of_free_electrons_eV": 4.94, "least_unscreened_plasma_energy_over_polarisations_eV": 2.38, "polarisation_of_plasmon_and_onset": "across c", "lowest_plasmon_eV": 14.1, "interband_onset_eV": null, "reflectance_percent": {"450 nm": 52, "550 nm": 54, "633 nm": 56, "650 nm": 56}, "permittivity_at_633_nm": {"ε1": 2.0, "ε2": 20}, "interband_ε2": {"0.5 eV": 23, "0.75 eV": 28, "1 eV": 17, "1.25 eV": 12, "1.5 eV": 17, "2 eV": 19, "3 eV": 14, "5 eV": 8.4}, "colour_CIELAB": {"L*": 78, "a*": 1, "b*": 3, "C*": 3}, "sunlight_absorbed_by_an_opaque_piece_percent": 44, "daylight_through_a_10_nm_film_percent": 24, "width_of_hyperbolic_range_eV": 0.0, "absorption_of_a_small_sphere_in_water_um2_per_um3": {"400 to 700 nm": 14, "700 to 1350 nm": 5.5}, "mean_interband_ε2_from_800_to_2500_nm": 19}, "structure": {"cell": {"a": 3.331, "c": 30.341}, "sites": [["Hf", "6c", 0, 0, 0.2935], ["In", "6c", 0, 0, 0.4539], ["C", "3a", 0, 0, 0]], "relaxed_in": "r²SCAN", "starting_structure": "a calculated one from the Alexandria database"}, "ground_state": {"method": "r²SCAN", "program": "dft", "energy_above_hull_meV_per_atom": 34, "magnetic_order": "none"}, "notes_on_the_results": {"notes": ["The free electrons' plasma energy is 4.94 eV (5.8 across c and 2.4 along c). The plasmon is given for light polarised across c, where the crystal conducts best. That polarisation's ε₁ first rises through zero at 1.33 eV, but with an ε₂ of 13 that is too damped to count as a plasmon. The lowest zero that is sharp, or has little loss, is the plasmon at 14.10 eV.", "Up to 8 eV, the mean ε₂ of the transitions between bands has local peaks of 29 at 0.7 eV, 24 at 1.8 eV and 4.7 at 7.6 eV. For light polarised across c, the ε₂ of the transitions between bands is already over 1 at 0.3 eV, the lowest energy that is looked at, so no onset is given. A clear window, in which it stays under 1 just above the plasmon, is looked for only where the plasmon lies under 5 eV.", "At 633 nm, by axis, ε is −5.7 + 21i across c and 18 + 16i along c. Depending on the polarisation, it reflects 60% across c and 47% along c, a contrast of 14 points by the unrounded values.", "Between 0.5 and 5 eV, a small sphere of it in water absorbs with its most prominent peak at 1.28 eV, where its cross-section for each volume is 8.7 μm² per μm³ and ε is −3.3 + 12i for the polarisation that absorbs most. By 5 eV that cross-section has risen further, to 67. The sphere's plasmon needs ε₁ near −3.5 and a small ε₂.", "From 2.78 eV to 3.92 eV, ε₁ is negative for one polarisation and positive for another, and that is the widest of several such stretches. But to count as hyperbolic it has to be larger in size than ε₂ in both, and no such range is 0.05 eV wide. Within that stretch it comes nearest at 3.68 eV, where ε is −1.9 + 12i across c and 2.8 + 18i along c."]}, "run_times": {"this_property": ["r²SCAN single point with independent-particle optics (5 atoms, 784 k-points, 82 bands, k·p interpolation between the k-points): 62 s on 4 vCPUs (Intel Xeon)."]}}